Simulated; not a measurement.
{"formula": "Na2C6O4Br2·4H2O", "space_group": "P-1", "property": "one free layer's structure and bands, and the energy to peel it off the crystal", "method": {"name": "r²SCAN+rVV10, with HSE06 for the gap that is marked so", "program": "dft", "known_error": "In our tests its exfoliation energies lay within the wide scatter of measurements for three crystals and 35% under the one measurement for a fourth, the gaps of 11 monolayers were on average a fifth narrower than tunnelling spectra give on a substrate (which itself narrows them), and the ionisation energies of three dichalcogenides were within 0.15 eV of the usual values on a substrate, so that with the narrow gaps their affinities came out 0.4 to 0.6 eV too large, while wide-gap BN's ionisation energy was 1.5 eV too small. Those tests were all without HSE06."}, "notes": ["The layers touch through hydrogen atoms and may be held by hydrogen bonds, which hold none of the crystals in our tests.", "Here k is in the reciprocal vectors of the layer's cell.", "The layer's values leave out spin–orbit coupling.", "The shortest contact between the crystal's layers is H–O.", "The layer was relaxed with about 14 Å of vacuum between its images, keeping its symmetry, and wasn't tested for distortions or unstable vibrations. Its cell is converged to about 0.3% by its stress, with any steps made between relaxations in fixed cells.", "The space group and the ground state are the bulk crystal's, as are the sizes of the errors in the later notes, though their warnings about the method hold for the layer too.", "The remaining notes are on the crystal's structure and ground state.", "The gap in r²SCAN+rVV10 is typically 20 to 30% too narrow, by our tests."], "caution": "Some of these results are doubtful; see the notes after them.", "values": {"exfoliation_energy_meV_per_Å2": null, "exfoliation_energy_without_relaxing_the_layer_meV_per_Å2": 44.2, "layer_band_gap_eV": null, "layer_spacing_in_the_crystal_Å": 7.09, "shortest_contact_between_layers_Å": 1.79}, "structure": {"free_layer": {"layer_group_in_its_standard_setting": "p-1", "cell": {"a": 8.587, "b": 9.91, "gamma": 107.85}, "columns": ["element", "x", "y", "height_Å"], "atoms": [["Na", 0.8832, 0.0299, -1.263], ["Na", 0.0377, 0.3949, -1.023], ["Na", 0.9623, 0.6051, 1.023], ["Na", 0.1168, 0.9701, 1.263], ["H", 0.0677, 0.512, -4.602], ["H", 0.993, 0.2888, -3.378], ["H", 0.1686, 0.5201, -3.314], ["H", 0.8167, 0.2384, -2.831], ["H", 0.2046, 0.9982, -1.219], ["H", 0.2308, 0.1631, -1.186], ["H", 0.0193, 0.7703, -1.083], ["H", 0.1847, 0.7387, -0.917], ["H", 0.8153, 0.2613, 0.917], ["H", 0.9807, 0.2297, 1.083], ["H", 0.7692, 0.8369, 1.186], ["H", 0.7954, 0.0018, 1.219], ["H", 0.1833, 0.7616, 2.831], ["H", 0.8315, 0.4799, 3.314], ["H", 0.007, 0.7112, 3.378], ["H", 0.9323, 0.488, 4.602], ["C", 0.5489, 0.7054, -1.836], ["C", 0.4038, 0.5947, -1.73], ["C", 0.7053, 0.6884, -1.713], ["C", 0.4151, 0.4437, -1.57], ["C", 0.57, 0.4246, -1.545], ["C", 0.7164, 0.5363, -1.483], ["C", 0.2836, 0.4637, 1.483], ["C", 0.43, 0.5754, 1.545], ["C", 0.5849, 0.5563, 1.57], ["C", 0.2947, 0.3116, 1.713], ["C", 0.5962, 0.4053, 1.73], ["C", 0.4511, 0.2946, 1.836], ["O", 0.1161, 0.4568, -4.043], ["O", 0.9216, 0.222, -2.75], ["O", 0.8364, 0.7862, -1.785], ["O", 0.2613, 0.605, -1.781], ["O", 0.2823, 0.3475, -1.455], ["O", 0.8549, 0.5252, -1.26], ["O", 0.1576, 0.07, -0.926], ["O", 0.1149, 0.7875, -0.491], ["O", 0.8851, 0.2124, 0.491], ["O", 0.8424, 0.93, 0.926], ["O", 0.1451, 0.4748, 1.26], ["O", 0.7177, 0.6525, 1.455], ["O", 0.7387, 0.395, 1.781], ["O", 0.1636, 0.2138, 1.785], ["O", 0.0784, 0.778, 2.75], ["O", 0.8839, 0.5432, 4.043], ["Br", 0.5344, 0.8901, -2.181], ["Br", 0.5757, 0.235, -1.406], ["Br", 0.4243, 0.765, 1.406], ["Br", 0.4656, 0.1099, 2.181]], "relaxed_in": "r²SCAN+rVV10"}, "bulk_crystal": {"cell": {"a": 7.809, "b": 8.636, "c": 9.81, "alpha": 108.17, "beta": 111.77, "gamma": 93.84}, "sites": [["Na", "2i", 0.1468, 0.1491, 0.0014], ["Na", "2i", 0.3005, 0.0356, 0.6904], ["H", "2i", 0.0422, 0.8561, 0.3189], ["H", "2i", 0.0729, 0.0393, 0.342], ["H", "2i", 0.1769, 0.81, 0.905], ["H", "2i", 0.243, 0.8773, 0.0896], ["H", "2i", 0.3545, 0.8911, 0.3513], ["H", "2i", 0.3577, 0.0578, 0.3207], ["H", "2i", 0.4766, 0.289, 0.9861], ["H", "2i", 0.466, 0.8295, 0.9275], ["C", "2i", 0.2564, 0.518, 0.3601], ["C", "2i", 0.2488, 0.6587, 0.4747], ["C", "2i", 0.2667, 0.3627, 0.3753], ["C", "2i", 0.258, 0.3434, 0.524], ["C", "2i", 0.2539, 0.4859, 0.6399], ["C", "2i", 0.2557, 0.6434, 0.6292], ["O", "2i", 0.0193, 0.0649, 0.7242], ["O", "2i", 0.1446, 0.8729, 0.9897], ["O", "2i", 0.2378, 0.7984, 0.4634], ["O", "2i", 0.2789, 0.2364, 0.2771], ["O", "2i", 0.2537, 0.2012, 0.5295], ["O", "2i", 0.2594, 0.7746, 0.7331], ["O", "2i", 0.3945, 0.9497, 0.2946], ["O", "2i", 0.4365, 0.1768, 0.9782], ["Br", "2i", 0.2467, 0.5386, 0.1706], ["Br", "2i", 0.2425, 0.46, 0.8218]], "relaxed_in": "r²SCAN+rVV10", "starting_structure": "a measured one from the Crystallography Open Database"}}, "ground_state": {"method": "r²SCAN+rVV10", "program": "dft", "energy_above_hull_meV_per_atom": 187, "magnetic_order": "none"}, "notes_on_the_results": {"notes": ["As the free layer relaxes it breaks or forms bonds (Na–O goes from 4.09 to 2.50 Å), so it's no longer the crystal's layer. So the relaxed layer's figures are unreliable, and none is given as a value. Its structure is given as its runs left it.", "The layer changes its shape when it's freed, with atoms moving by up to 1.7 Å.", "The crystal's layers may have a better stacking, from which peeling would take more, but the search for it didn't settle.", "Where the edges lie is less sure than the gap, since other valleys may come close.", "In HSE06, by the DFT code, at the same positions and without spin–orbit coupling, the layer's gap is 2.58 eV, direct or nearly so. The crystal's gap in HSE06 is 2.34 eV."]}, "run_times": {"this_property": ["r²SCAN+rVV10 single point, 12 runs (52 atoms): from 10 s (36 k-points) to 18 s (9 k-points, cell with vacuum) on 16 vCPUs (AMD EPYC), summing to 2.7 min.", "r²SCAN+rVV10 relaxation in a fixed cell, 5 runs (52 atoms, 9 k-points, cell with vacuum): from 40 s (10 steps) to 1.7 min (25 steps) on 16 vCPUs (AMD EPYC), summing to 4.5 min.", "r²SCAN+rVV10 single point with band energies, 2 runs (52 atoms, 9 k-points, cell with vacuum): 52 s (bands at 48 k-points) and 64 s (bands at 47 k-points) on 16 vCPUs (AMD EPYC).", "HSE06 single point (52 atoms, 4 k-points, cell with vacuum): 34 s on 32 vCPUs (Intel Xeon).", "HSE06 single point with band energies (52 atoms, 3×3×3 k-mesh, bands at 3 k-points): 48 s on 32 vCPUs (AMD EPYC).", "Together these used 3.2 vCPU-hours."]}}